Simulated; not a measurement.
{"formula": "Ag2Ga2Se3S", "space_group": "C2", "property": "large polarons", "method": {"name": "r²SCAN, by Fröhlich's model and Feynman's solution of it, from the band masses, the Born charges and the vibrations at Γ", "program": "dft", "known_error": "In our tests on six simple semiconductors and halides, the electrons' coupling lay within 20% of the value that follows from measurements in five (listed by Devreese, arXiv:cond-mat/0004497) and was half of it in CuCl (whose measured phonon we took from memory), and holes, edges of d or f bands and compounds of Pb, Bi or Po weren't tested."}, "notes": ["Spin–orbit coupling is left out. Where an edge is made of the levels of Se, other than s levels, it can change that carrier's mass severalfold, and the other values change with the mass.", "Masses are in electron masses, at the polar phonons' energy from each band edge, and α is the Fröhlich coupling. The model leaves out short-range forces, which can trap a carrier whatever its α.", "The remaining notes are on the crystal's structure and ground state.", "r²SCAN puts Cu's and Ag's filled d levels too high, so such a compound's gap is typically 0.6 to 1.1 eV too narrow, and can close."], "caution": "Some of these results are doubtful; see the notes after them.", "structure": {"cell": {"a": 12.29, "b": 6.012, "c": 5.885, "beta": 118.44}, "sites": [["Ag", "4c", 0.1138, 0, 0.827], ["Ga", "4c", 0.1246, 0.4961, 0.3762], ["Se", "2a", 0, 0.7206, 0], ["Se", "4c", 0.2428, 0.2357, 0.2697], ["S", "2b", 0, 0.3004, 0.5]], "relaxed_in": "r²SCAN", "starting_structure": "a calculated one from the Materials Project"}, "values": {"electron_frohlich_coupling": 0.331, "electron_polaron_binding_meV": 8.8, "electron_polaron_mass_m_e": 0.13, "hole_frohlich_coupling": 0.665, "hole_polaron_binding_meV": 18, "hole_polaron_mass_m_e": 0.54, "mean_longitudinal_polar_phonon_meV": 26}, "ground_state": {"method": "r²SCAN", "program": "dft", "energy_above_hull_meV_per_atom": 2, "magnetic_order": "none"}, "notes_on_the_results": {"notes": ["ε∞ is 7.33 and ε₀ is 10.3, and 1/ε∞ − 1/ε₀, as a mean over directions, is 0.0395. The longitudinal polar modes that screen most lie between 16 and 44 meV.", "Electrons, at Γ: the conductivity mass is 0.13, and α uses ⟨√m⟩² = 0.12. Summed over the polar modes, α is 0.33, and with a mean phonon of 26 meV the length √(ħ/2mω) is 34.0 Å. The polaron is bound by 8.8 meV, and its mass is 0.13.", "Holes, at Γ: the conductivity mass is 0.46, and α uses ⟨√m⟩² = 0.51. Summed over the polar modes, α is 0.67, and with a mean phonon of 26 meV the length √(ħ/2mω) is 16.8 Å. The polaron is bound by 17.7 meV, and its mass is 0.54. With the band's anisotropy, the coupling adds to the polaron's mass, to first order, as α = 0.90 would in a round band. By direction and band, the masses run from about 0.14 to 1.4 or more, so one mass stands for them only roughly.", "Each band within 0.12 eV of an edge is calculated out to 0.4 Å⁻¹ from it, and interpolated smoothly between the calculated directions. The conductivity mass is from the carriers' mean squared speed in those bands, by Boltzmann's weights. Their kT is set to two fifths of the phonons' energy, so that a parabolic band's current would be carried at that energy.", "For the coupling and the range of masses, a band is taken as a parabola in each direction, which understates α and the polaron's mass where it flattens further out. Where it doesn't reach the phonons' energy, the parabola is fitted where it comes nearest to that, and is rough. In the coupling, a split-off band counts by its Boltzmann factor at 300 K, or is left out if it's over 0.04 eV away and flat in some direction. A polaron's mass is the conductivity mass times the factor that Feynman's whole solution gives for the ellipsoid that best fits its band.", "With so narrow a calculated gap, ε∞ and a light band's mass can be far off, and the polarons' values with them."]}, "run_times": {"this_property": ["r²SCAN DFPT Γ-point phonons, permittivity and Born charges with their ground state (8 atoms, 135 k-points, 864-point k-mesh for the field's response in a reduced basis): 16 min on 16 vCPUs (AMD EPYC).", "r²SCAN single point with band energies (8 atoms, 60 k-points, bands at 105 k-points): 25 s on 4 vCPUs (AMD EPYC).", "Together these used 4.2 vCPU-hours."]}}